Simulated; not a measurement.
{"material": "GaSb/CdSe₀.₉₃₇₅Te₀.₀₆₂₅ on ZnTe(110)", "family": "junctions between semiconductors of different families", "design": {"substrate": "ZnTe", "face": "110", "first": "GaSb", "second": "CdSe0.9375Te0.0625"}, "junction": "GaSb/CdSe₀.₉₃₇₅Te₀.₀₆₂₅ on ZnTe(110)", "substrate": "ZnTe", "face": "110", "method": "VASP. Each layer is strained to the substrate's lattice and relaxed in r²SCAN+rVV10. Its band edges are HSE06's, plus the shift that spin–orbit coupling gives the valence edge in r²SCAN. A superlattice of the two, relaxed in r²SCAN, lines them up. An alloy's conduction edge is the centre of its lowest unfolded valley. Its valence edge comes from the centre of its cell's three top levels, split again by the standard three-band formula, with its parents' calculated splitting under this strain and the cell's own strength of spin–orbit coupling.", "check_against_measurements": {"summary": "Against 14 measured junctions between families, the barrier for holes missed by 0.38 eV on average and by up to 0.75. Ten have germanium or its tin alloy as one side, six of them from one laboratory, and all ten steps came out too large in size. Only two join a III–V to a II–VI, and both came out about 0.2 eV too small. The other two, with silicon and copper chloride, came out 0.6 eV too small, and silicon-rich layers were left out of these rules after that was seen. Ten were measured on (001), where the offset depends on the interface's make-up, and all were calculated on (110). Barriers for electrons missed by 0.34 on average, their changes were no better than predicting none, and the gaps weren't scored.", "properties": {"barrier for holes": {"bar": "missed, with values 0.38 eV off on average against a bar of 0.34, though its error in a change is 0.17 where predicting no change has 0.49", "least_change_taken_as_resolved": "0.65 eV"}}, "failed": {"barrier for electrons": "an error in a change of 0.34 eV, against a bar of 0.17 and 0.33 for predicting no change"}}, "limits": "The atoms are at rest and the interfaces abrupt. Each layer is taken as coherent and uniform, whether or not it could be grown so. This method's gaps are mostly too small, by up to about 0.3 eV in cubic III–V compounds, 0.5 in cubic II–VI ones and 0.9 in ZnO, so it can close a narrow gap that is really open. Real interfaces between families mix and dope each other, which is left out. Against the centre of the top levels in cells of 256 atoms, in r²SCAN without spin–orbit coupling, an alloy's valence edge was mostly within 0.04 eV, but up to 0.12 too low in alloys of very unlike anions, whose highest, partly localised level lay up to 0.18 above it. The small cell also mixes the valleys, so the conduction edge can lie 0.3 eV above the cell's lowest level, and is then uncertain by about 0.1.", "definition": "A barrier is the step in energy that a carrier meets in passing from the first layer into the second, as the mean of the superlattice's two interfaces. For electrons it is the second layer's conduction edge less the first's, and for holes the first layer's valence edge less the second's.", "barriers_eV": {"HSE06": {"electrons": -0.677, "holes": 1.263}, "HSE06 with spin–orbit coupling": {"electrons": -0.677, "holes": 1.357}}, "alignment_as_calculated": "of type III (a broken gap), with electrons in the second layer and holes in the first, whose edges overlap by 0.06 eV (within the method's error of touching)", "first_layer": {"material": "GaSb", "cell": "four atoms", "unstrained_a_by_Vegards_law_A": 6.109, "mean_strain_in_plane_percent": -0.36, "strain_along_growth_axis_percent": 0.24, "mean_tensile_stress_in_plane_GPa": -0.5, "mean_bond_lengths_A": {"Ga–Sb": 2.641}, "band_gap_eV": {"HSE06": 0.839, "HSE06 with spin–orbit coupling": 0.618}, "HSE06_valleys_above_conduction_edge_eV": {"Γ": [-0.0], "L": [0.19, 0.19, 0.14, 0.14], "Δ": [0.51, 0.51, 0.48], "X": [0.57, 0.57, 0.54]}, "r2SCAN_splitting_of_top_two_valence_bands_eV": 0.028, "structure_before_relaxing": {"cell_A": [[4.304, 0.0, 0.0], [0.0, 6.087, 0.0], [0.0, 0.0, 4.329]], "symbols": ["Ga", "Sb", "Ga", "Sb"], "positions_A": [[0.0, 0.0, 1.082], [0.0, 1.522, 3.247], [2.152, 3.044, 3.247], [2.152, 4.565, 1.082]]}, "structure_after_relaxing": {"cell_A": [[4.304, 0.0, 0.0], [0.0, 6.087, 0.0], [0.0, 0.0, 4.33]], "symbols": ["Ga", "Sb", "Ga", "Sb"], "positions_A": [[-0.0, 0.002, 1.083], [0.0, 1.52, 3.248], [2.152, 3.046, 3.248], [2.152, 4.563, 1.083]]}}, "second_layer": {"material": "CdSe0.9375Te0.0625", "cell": "one special quasirandom structure of 32 atoms", "unstrained_a_by_Vegards_law_A": 6.141, "mean_strain_in_plane_percent": -0.88, "strain_along_growth_axis_percent": 0.92, "mean_tensile_stress_in_plane_GPa": -0.7, "mean_bond_lengths_A": {"Cd–Se": 2.644, "Cd–Te": 2.779}, "band_gap_eV": {"HSE06": 1.426, "HSE06 with spin–orbit coupling": 1.298}, "HSE06_valleys_above_conduction_edge_eV": {"Γ": [0.0], "L": [1.85, 1.85, 1.72, 1.72], "X": [2.41, 2.41, 2.35], "Δ": [2.51, 2.51, 2.45]}, "splitting_of_top_two_valence_bands_from_its_parents_under_this_strain_eV": 0.05, "small_cells_own_highest_level_above_the_valence_edge_eV": 0.002, "structure_before_relaxing": {"cell_A": [[8.608, 0.0, 0.0], [0.0, 12.174, 0.0], [0.0, 0.0, 8.731]], "symbols": ["Cd", "Se", "Cd", "Se", "Cd", "Se", "Cd", "Se", "Cd", "Se", "Cd", "Se", "Cd", "Se", "Cd", "Se", "Cd", "Se", "Cd", "Se", "Cd", "Se", "Cd", "Se", "Cd", "Se", "Cd", "Se", "Cd", "Se", "Cd", "Te"], "positions_A": [[0.0, 0.0, 1.091], [0.0, 1.522, 3.274], [2.152, 3.044, 3.274], [2.152, 4.565, 1.091], [0.0, 0.0, 5.457], [0.0, 1.522, 7.639], [2.152, 3.044, 7.639], [2.152, 4.565, 5.457], [0.0, 6.087, 1.091], [0.0, 7.609, 3.274], [2.152, 9.13, 3.274], [2.152, 10.652, 1.091], [0.0, 6.087, 5.457], [0.0, 7.609, 7.639], [2.152, 9.13, 7.639], [2.152, 10.652, 5.457], [4.304, 0.0, 1.091], [4.304, 1.522, 3.274], [6.456, 3.044, 3.274], [6.456, 4.565, 1.091], [4.304, 0.0, 5.457], [4.304, 1.522, 7.639], [6.456, 3.044, 7.639], [6.456, 4.565, 5.457], [4.304, 6.087, 1.091], [4.304, 7.609, 3.274], [6.456, 9.13, 3.274], [6.456, 10.652, 1.091], [4.304, 6.087, 5.457], [4.304, 7.609, 7.639], [6.456, 9.13, 7.639], [6.456, 10.652, 5.457]]}, "structure_after_relaxing": {"cell_A": [[8.608, 0.0, 0.0], [0.0, 12.174, 0.0], [0.0, 0.0, 8.764]], "symbols": ["Cd", "Se", "Cd", "Se", "Cd", "Se", "Cd", "Se", "Cd", "Se", "Cd", "Se", "Cd", "Se", "Cd", "Se", "Cd", "Se", "Cd", "Se", "Cd", "Se", "Cd", "Se", "Cd", "Se", "Cd", "Se", "Cd", "Se", "Cd", "Te"], "positions_A": [[0.006, 0.011, 1.096], [0.013, 1.541, 3.264], [2.152, 3.083, 3.28], [2.152, 4.553, 1.096], [0.091, 0.101, 5.478], [0.013, 1.541, 7.692], [2.152, 3.083, 7.676], [2.152, 4.558, 5.478], [0.007, 6.071, 1.096], [0.024, 7.566, 3.274], [2.152, 9.143, 3.283], [2.152, 10.64, 1.096], [-0.002, 6.094, 5.478], [0.024, 7.566, 7.682], [2.152, 9.143, 7.673], [2.152, 10.632, 5.478], [4.298, 0.011, 1.096], [4.291, 1.541, 3.264], [6.456, 3.059, 3.289], [6.456, 4.549, 1.096], [4.213, 0.101, 5.478], [4.291, 1.541, 7.692], [6.456, 3.059, 7.667], [6.456, 4.554, 5.478], [4.297, 6.071, 1.096], [4.28, 7.566, 3.274], [6.456, 9.053, 3.193], [6.456, 10.651, 1.096], [4.306, 6.094, 5.478], [4.28, 7.566, 7.682], [6.456, 9.053, 7.762], [6.456, 10.639, 5.478]]}}, "superlattice_before_relaxing": {"cell_A": [[8.608, 0.0, 0.0], [0.0, 12.174, 0.0], [0.0, 0.0, 34.849]], "symbols": ["Ga", "Sb", "Ga", "Sb", "Ga", "Sb", "Ga", "Sb", "Ga", "Sb", "Ga", "Sb", "Ga", "Sb", "Ga", "Sb", "Ga", "Sb", "Ga", "Sb", "Ga", "Sb", "Ga", "Sb", "Ga", "Sb", "Ga", "Sb", "Ga", "Sb", "Ga", "Sb", "Ga", "Sb", "Ga", "Sb", "Ga", "Sb", "Ga", "Sb", "Ga", "Sb", "Ga", "Sb", "Ga", "Sb", "Ga", "Sb", "Ga", "Sb", "Ga", "Sb", "Ga", "Sb", "Ga", "Sb", "Ga", "Sb", "Ga", "Sb", "Ga", "Sb", "Ga", "Sb", "Cd", "Se", "Cd", "Se", "Cd", "Se", "Cd", "Se", "Cd", "Se", "Cd", "Se", "Cd", "Se", "Cd", "Se", "Cd", "Se", "Cd", "Se", "Cd", "Se", "Cd", "Se", "Cd", "Se", "Cd", "Se", "Cd", "Se", "Cd", "Te", "Cd", "Se", "Cd", "Se", "Cd", "Se", "Cd", "Se", "Cd", "Se", "Cd", "Se", "Cd", "Se", "Cd", "Se", "Cd", "Se", "Cd", "Se", "Cd", "Se", "Cd", "Se", "Cd", "Se", "Cd", "Se", "Cd", "Se", "Cd", "Te"], "positions_A": [[0.0, 0.002, 1.083], [0.0, 1.52, 3.248], [2.152, 3.046, 3.248], [2.152, 4.563, 1.083], [0.0, 0.002, 5.413], [0.0, 1.52, 7.578], [2.152, 3.046, 7.578], [2.152, 4.563, 5.413], [0.0, 0.002, 9.743], [0.0, 1.52, 11.908], [2.152, 3.046, 11.908], [2.152, 4.563, 9.743], [0.0, 0.002, 14.073], [0.0, 1.52, 16.238], [2.152, 3.046, 16.238], [2.152, 4.563, 14.073], [0.0, 6.089, 1.083], [0.0, 7.607, 3.248], [2.152, 9.133, 3.248], [2.152, 10.65, 1.083], [0.0, 6.089, 5.413], [0.0, 7.607, 7.578], [2.152, 9.133, 7.578], [2.152, 10.65, 5.413], [0.0, 6.089, 9.743], [0.0, 7.607, 11.908], [2.152, 9.133, 11.908], [2.152, 10.65, 9.743], [0.0, 6.089, 14.073], [0.0, 7.607, 16.238], [2.152, 9.133, 16.238], [2.152, 10.65, 14.073], [4.304, 0.002, 1.083], [4.304, 1.52, 3.248], [6.456, 3.046, 3.248], [6.456, 4.563, 1.083], [4.304, 0.002, 5.413], [4.304, 1.52, 7.578], [6.456, 3.046, 7.578], [6.456, 4.563, 5.413], [4.304, 0.002, 9.743], [4.304, 1.52, 11.908], [6.456, 3.046, 11.908], [6.456, 4.563, 9.743], [4.304, 0.002, 14.073], [4.304, 1.52, 16.238], [6.456, 3.046, 16.238], [6.456, 4.563, 14.073], [4.304, 6.089, 1.083], [4.304, 7.607, 3.248], [6.456, 9.133, 3.248], [6.456, 10.65, 1.083], [4.304, 6.089, 5.413], [4.304, 7.607, 7.578], [6.456, 9.133, 7.578], [6.456, 10.65, 5.413], [4.304, 6.089, 9.743], [4.304, 7.607, 11.908], [6.456, 9.133, 11.908], [6.456, 10.65, 9.743], [4.304, 6.089, 14.073], [4.304, 7.607, 16.238], [6.456, 9.133, 16.238], [6.456, 10.65, 14.073], [0.006, 0.011, 18.416], [0.013, 1.541, 20.584], [2.152, 3.083, 20.6], [2.152, 4.553, 18.416], [0.091, 0.101, 22.798], [0.013, 1.541, 25.012], [2.152, 3.083, 24.996], [2.152, 4.558, 22.798], [0.007, 6.071, 18.416], [0.024, 7.566, 20.594], [2.152, 9.143, 20.603], [2.152, 10.64, 18.416], [8.606, 6.094, 22.798], [0.024, 7.566, 25.002], [2.152, 9.143, 24.993], [2.152, 10.632, 22.798], [4.298, 0.011, 18.416], [4.291, 1.541, 20.584], [6.456, 3.059, 20.609], [6.456, 4.549, 18.416], [4.213, 0.101, 22.798], [4.291, 1.541, 25.012], [6.456, 3.059, 24.987], [6.456, 4.554, 22.798], [4.297, 6.071, 18.416], [4.28, 7.566, 20.594], [6.456, 9.053, 20.514], [6.456, 10.651, 18.416], [4.306, 6.094, 22.798], [4.28, 7.566, 25.002], [6.456, 9.053, 25.082], [6.456, 10.639, 22.798], [0.006, 0.011, 27.18], [0.013, 1.541, 29.348], [2.152, 3.083, 29.365], [2.152, 4.553, 27.18], [0.091, 0.101, 31.562], [0.013, 1.541, 33.777], [2.152, 3.083, 33.76], [2.152, 4.558, 31.562], [0.007, 6.071, 27.18], [0.024, 7.566, 29.358], [2.152, 9.143, 29.367], [2.152, 10.64, 27.18], [8.606, 6.094, 31.562], [0.024, 7.566, 33.766], [2.152, 9.143, 33.757], [2.152, 10.632, 31.562], [4.298, 0.011, 27.18], [4.291, 1.541, 29.348], [6.456, 3.059, 29.373], [6.456, 4.549, 27.18], [4.213, 0.101, 31.562], [4.291, 1.541, 33.777], [6.456, 3.059, 33.752], [6.456, 4.554, 31.562], [4.297, 6.071, 27.18], [4.28, 7.566, 29.358], [6.456, 9.053, 29.278], [6.456, 10.651, 27.18], [4.306, 6.094, 31.562], [4.28, 7.566, 33.766], [6.456, 9.053, 33.847], [6.456, 10.639, 31.562]]}, "superlattice_after_relaxing": {"cell_A": [[8.608, 0.0, 0.0], [0.0, 12.174, 0.0], [0.0, 0.0, 34.849]], "symbols": ["Ga", "Sb", "Ga", "Sb", "Ga", "Sb", "Ga", "Sb", "Ga", "Sb", "Ga", "Sb", "Ga", "Sb", "Ga", "Sb", "Ga", "Sb", "Ga", "Sb", "Ga", "Sb", "Ga", "Sb", "Ga", "Sb", "Ga", "Sb", "Ga", "Sb", "Ga", "Sb", "Ga", "Sb", "Ga", "Sb", "Ga", "Sb", "Ga", "Sb", "Ga", "Sb", "Ga", "Sb", "Ga", "Sb", "Ga", "Sb", "Ga", "Sb", "Ga", "Sb", "Ga", "Sb", "Ga", "Sb", "Ga", "Sb", "Ga", "Sb", "Ga", "Sb", "Ga", "Sb", "Cd", "Se", "Cd", "Se", "Cd", "Se", "Cd", "Se", "Cd", "Se", "Cd", "Se", "Cd", "Se", "Cd", "Se", "Cd", "Se", "Cd", "Se", "Cd", "Se", "Cd", "Se", "Cd", "Se", "Cd", "Se", "Cd", "Se", "Cd", "Te", "Cd", "Se", "Cd", "Se", "Cd", "Se", "Cd", "Se", "Cd", "Se", "Cd", "Se", "Cd", "Se", "Cd", "Se", "Cd", "Se", "Cd", "Se", "Cd", "Se", "Cd", "Se", "Cd", "Se", "Cd", "Se", "Cd", "Se", "Cd", "Te"], "positions_A": [[0.003, 0.13, 1.095], [-0.002, 1.722, 3.219], [2.152, 3.244, 3.295], [2.152, 4.715, 1.129], [-0.0, 0.201, 5.389], [0.001, 1.722, 7.558], [2.152, 3.249, 7.609], [2.152, 4.764, 5.446], [0.0, 0.205, 9.721], [0.001, 1.725, 11.883], [2.152, 3.251, 11.937], [2.152, 4.766, 9.768], [0.001, 0.218, 14.043], [-0.003, 1.665, 16.232], [2.152, 3.159, 16.207], [2.152, 4.773, 14.104], [0.004, 6.207, 1.12], [-0.004, 7.822, 3.222], [2.152, 9.346, 3.277], [2.152, 10.8, 1.088], [0.0, 6.29, 5.386], [0.0, 7.807, 7.558], [2.152, 9.334, 7.606], [2.152, 10.85, 5.442], [0.0, 6.291, 9.72], [0.0, 7.808, 11.883], [2.152, 9.335, 11.942], [2.152, 10.852, 9.769], [0.001, 6.304, 14.046], [-0.003, 7.767, 16.226], [2.152, 9.264, 16.229], [2.152, 10.863, 14.111], [4.301, 0.13, 1.095], [4.306, 1.722, 3.219], [6.456, 3.253, 3.281], [6.456, 4.713, 1.099], [4.304, 0.201, 5.389], [4.303, 1.722, 7.558], [6.456, 3.248, 7.606], [6.456, 4.763, 5.441], [4.304, 0.205, 9.721], [4.303, 1.725, 11.883], [6.456, 3.25, 11.943], [6.456, 4.765, 9.769], [4.303, 0.218, 14.043], [4.307, 1.665, 16.232], [6.456, 3.17, 16.228], [6.456, 4.774, 14.113], [4.301, 6.207, 1.12], [4.308, 7.822, 3.222], [6.456, 9.357, 3.3], [6.456, 10.805, 1.117], [4.304, 6.29, 5.386], [4.304, 7.807, 7.558], [6.456, 9.331, 7.613], [6.456, 10.853, 5.46], [4.304, 6.291, 9.72], [4.304, 7.808, 11.883], [6.456, 9.333, 11.933], [6.456, 10.853, 9.768], [4.303, 6.304, 14.046], [4.307, 7.767, 16.226], [6.456, 9.272, 16.198], [6.456, 10.867, 14.09], [0.005, -0.086, 18.371], [0.019, 1.342, 20.617], [2.152, 2.889, 20.545], [2.152, 4.404, 18.347], [0.085, -0.109, 22.825], [0.013, 1.33, 25.031], [2.152, 2.877, 24.963], [2.152, 4.349, 22.763], [0.001, 5.989, 18.336], [0.027, 7.343, 20.618], [2.152, 8.918, 20.572], [2.152, 10.483, 18.395], [8.605, 5.885, 22.83], [0.022, 7.364, 25.02], [2.152, 8.941, 24.959], [2.152, 10.425, 22.763], [4.299, -0.086, 18.371], [4.285, 1.342, 20.617], [6.456, 2.843, 20.575], [6.456, 4.396, 18.384], [4.219, -0.109, 22.825], [4.291, 1.33, 25.031], [6.456, 2.851, 24.96], [6.456, 4.342, 22.77], [4.303, 5.989, 18.335], [4.277, 7.343, 20.617], [6.456, 8.815, 20.433], [6.456, 10.488, 18.353], [4.307, 5.885, 22.83], [4.282, 7.364, 25.02], [6.456, 8.862, 25.026], [6.456, 10.422, 22.722], [0.005, -0.196, 27.207], [0.013, 1.328, 29.379], [2.152, 2.874, 29.336], [2.152, 4.345, 27.155], [0.083, -0.122, 31.599], [0.014, 1.389, 33.804], [2.152, 3.0, 33.83], [2.152, 4.345, 31.537], [0.006, 5.869, 27.204], [0.023, 7.355, 29.389], [2.152, 8.934, 29.333], [2.152, 10.432, 27.154], [8.606, 5.875, 31.599], [0.023, 7.412, 33.803], [2.152, 9.05, 33.802], [2.152, 10.425, 31.523], [4.299, -0.196, 27.207], [4.291, 1.328, 29.379], [6.456, 2.849, 29.339], [6.456, 4.343, 27.156], [4.221, -0.122, 31.599], [4.29, 1.389, 33.804], [6.456, 2.969, 33.807], [6.456, 4.342, 31.528], [4.298, 5.869, 27.204], [4.281, 7.356, 29.389], [6.456, 8.845, 29.242], [6.456, 10.44, 27.147], [4.307, 5.875, 31.599], [4.282, 7.412, 33.803], [6.456, 8.956, 33.926], [6.456, 10.412, 31.539]]}, "run_times": ["r²SCAN+rVV10 relaxation of a strained layer in VASP, 2 runs (4 to 32 atoms): 173 to 1,554 s each on 16 vCPUs (AMD EPYC, Intel Xeon).", "r²SCAN and HSE06 levels of a strained layer in VASP, 2 runs (4 to 32 atoms): 247 to 1,653 s each on 16 vCPUs (AMD EPYC, Intel Xeon).", "r²SCAN levels of a strained layer, without and with spin–orbit coupling, in VASP, 2 runs (4 to 32 atoms): 64 to 1,124 s each on 16 vCPUs (AMD EPYC, Intel Xeon).", "r²SCAN relaxation of the superlattice in VASP (128 atoms): 2,654 s on 60 vCPUs (Intel Xeon)."]}